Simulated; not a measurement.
{"formula": "HfNiIr2", "space_group": "P4/mmm", "property": "electric field gradients and quadrupole couplings", "method": {"name": "r²SCAN", "program": "our DFT code", "known_error": "These runs use's own PAW data, which differ from the ground state's."}, "notes": ["The gradients are for atoms at rest. Vzz is the tensor's principal value of largest size. A coupling is the size of eQVzz/h, for the isotope's tabulated quadrupole moment Q (Stone, IAEA, INDC(NDS)-0833, 2021).", "Spin–orbit coupling is left out, which can move the gradients at and beside Hf and Ir. In our tests it moved some heavy elements' by next to nothing, and Bi's in Bi₂Se₃ by over half."], "caution": "Some of these results are doubtful; see the notes after them.", "structure": {"cell": {"a": 3.919, "c": 3.786}, "sites": [["Hf", "1a", 0, 0, 0], ["Ni", "1c", 0.5, 0.5, 0], ["Ir", "2e", 0, 0.5, 0.5]], "relaxed_in": "r²SCAN", "starting_structure": "a calculated one from the Alexandria database"}, "values": {"sites": {"Hf": {"Vzz_1e21_V_per_m2": -7.49, "asymmetry": 0.0, "isotope": "177Hf", "quadrupole_coupling_size_MHz": 610, "highest_NQR_line_MHz": 131}, "Ni": {"Vzz_1e21_V_per_m2": 1.69, "asymmetry": 0.0, "isotope": "61Ni", "quadrupole_coupling_size_MHz": 6.61, "highest_NQR_line_MHz": 3.31}, "Ir": {"Vzz_1e21_V_per_m2": 12.9, "asymmetry": 0.15, "Vzz_axis": "along c", "isotope": "191Ir", "quadrupole_coupling_size_MHz": 254, "highest_NQR_line_MHz": 127}}}, "ground_state": {"method": "r²SCAN", "program": "our DFT code", "energy_above_hull_meV_per_atom": 13, "magnetic_order": "none"}, "notes_on_the_results": {"notes": ["By Löwdin's projections in our DFT code, Ir's d orbitals hold 7.99 electrons, and dxy + dx²−y² − (dxz + dyz)/2 − dz² is −0.09, with z along the axis of Vzz. These counts move charge from anions to cations, so they compare only between sites with like neighbours, and to about 0.03 electron. A positive imbalance makes Vzz more positive, but uneven p orbitals, which aren't counted, often outweigh it.", "The gradient at Ir is less sure than the known error says.", "The gradient at Ni is less sure than the known error says. In our repeats of gradients over 0.3 × 10²¹ V/m² that passed our other checks, our DFT code's and VASP's sizes differed by over a quarter at 17 of 48 sites of Ni, against 4% of the sites of most other elements.", "At Hf and Ni, a coarser mesh of k-points may change the gradient by up to a quarter, or by 0.04 × 10²¹ V/m² where it is small."]}, "run_times": {"this_property": ["Our DFT code, r²SCAN single point with electric field gradients (4 atoms, 16,800 k-points): 1.8 min on 4 vCPUs (Intel Xeon).", "Our DFT code, r²SCAN single point with electric field gradients on a coarser k-mesh as a check (4 atoms, 6,750 k-points): 48 s on 4 vCPUs (Intel Xeon).", "Our DFT code, r²SCAN single point (4 atoms, 3,456 k-points): 28 s on 4 vCPUs (AMD EPYC).", "Together these used 12 vCPU-minutes."]}}